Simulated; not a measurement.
{"material": "Fm-3m NiSi₂(111) on Fm-3m DyH₂(111)", "family": "joints between two conductors", "design": {"substrate": "DyH2", "film": "NiSi2", "fit": 1}, "method": "One abrupt interface between two stoichiometric slabs in vacuum, at 0 K, with the film strained to the substrate. Indices are on the axes of each space group's standard setting. Each crystal was relaxed beforehand in r²SCAN+rVV10 in VASP. The learned potential PET-MAD ranked its faces and endings, and with D3 chose the arrangement, and but for magnetic metals and some other magnets set the film's thinning and inner displacements and each slab's far face, which DFT holds as they are. r²SCAN+rVV10 in our DFT code (PAW, 480 eV, dipole correction) relaxed up to 6 Å on each side of the interface, and the same atoms of each slab alone, for up to three pairs of endings. The values are those of the pair with the highest work of separation less the cost of its two cuts, which is the potential's less what the bare slabs gain in DFT.", "check_against_measurements": {"summary": "The works were compared with published values for 30 pairs. The 6 pairs of solid elements, whose values rest on estimated surface energies, were 0.27 J/m² off (root mean square), but the 24 of a metal on a carbide, nitride or boride, mostly measured as liquid drops and then raised by 28% (the median by which the solid metals' calculated surface energies exceed their liquids' measured surface tensions), were 1.3 J/m² too high on average, and their differences hardly beat predicting none (1.15 against 1.26 J/m²). The work functions of 41 faces, nearly all of elements, were 0.31 eV off, and 0.11 eV too low on average. Works between other compounds, and the distance, are unchecked. About a fifth of the library was added after this comparison: most of its magnets, ordered alloys and semimetals, every crystal of over 24 atoms, and those with Pr, Nd or a noble gas.", "properties": {"work of separation": {"bar": "missed, with an error in a change of 1.18 J/m², against a bar of 0.45 and 1.44 for predicting no change", "least_change_taken_as_resolved": "1.45 J/m²"}, "contact potential": {"bar": "missed, with an error in a change of 0.41 eV, against a bar of 0.30 and 0.82 for predicting no change", "least_change_taken_as_resolved": "0.45 eV"}}}, "known_limit": "Where our DFT code holds a lanthanide's 4f shell in the core, it uses pslibrary's PAW files with an added f projector. That projector was set by agreement with VASP, so a repeat in VASP isn't wholly independent.", "warnings": ["The 4f electrons of Dy are held in the core, as for a trivalent atom, by pslibrary's PAW files with an added f projector that was set by agreement with VASP.", "Nothing tests how far the two crystals would react in time, or whether this interface could be grown. Other faces, endings or oxygen contents can give very different values."], "substrate": {"formula": "DyH2", "space_group": "Fm-3m", "lattice_lengths_A": [5.168, 5.168, 5.168], "face": "(111)", "cells_in_the_ending": 1, "outer_planes_before_relaxing": "H, Dy at 0.7 Å, H at 1.5 Å, H at 3.0 Å", "on_the_relaxed_bare_face": "each element's outermost atom lies at a depth of 0.0 Å for H and 0.9 Å for Dy", "bare_work_function_eV": 2.95}, "film": {"formula": "NiSi2", "space_group": "Fm-3m", "lattice_lengths_A": [5.375, 5.375, 5.375], "face": "(111)", "cells_in_the_ending": 1, "outer_planes_before_relaxing": "Si, Ni at 0.8 Å, Si at 1.6 Å", "on_the_relaxed_bare_face": "each element's outermost atom lies at a depth of 0.0 Å for Si and 0.8 Å for Ni", "note": "The lattice lengths are the unstrained crystal's, and the bare levels the strained film's.", "bare_work_function_eV": 4.43}, "fit": "1 cell of NiSi₂(111) on 1 of DyH₂(111), with [01-1] along [10-1], in 11.6 Å² and 24 atoms; the film is strained by −3.8% and −3.8% in the plane and +3.4% along its normal", "values": {"work_of_separation_J_per_m2": 2.96, "shortest_distance_across_A": 2.89, "contact_potential_eV": 1.48}, "standard_errors": {}, "definitions": {"work_of_separation_J_per_m2": "The energy to part the interface into two relaxed slabs, with the film still strained.", "shortest_distance_across_A": "The shortest distance between an atom of the substrate and one of the film.", "contact_potential_eV": "The film's work function less the substrate's, on the bare faces that join."}, "search": ["the learned potential PET-MAD, with D3's dispersion, relaxed 32 placings, and has a work of separation of 3.04 J/m² for this one", "DyH₂ ends, before relaxing and in one cell of its face, in H, Dy at 0.7 Å, H at 1.5 Å, H at 3.0 Å", "NiSi₂ ends, before relaxing and in one cell of its face, in Si, Ni at 0.8 Å, Si at 1.6 Å", "the potential has no spin, and was given Y in place of Dy"], "other_endings": [], "bonding": "shortest distance across 2.89 Å (Si–H, the film's atom first); contacts within 1.17 times their covalent radii and 0.7 Å of both atoms' shortest: Si–Dy 25.9 per nm² at 3.05–3.06 Å, Ni–Dy 8.6 per nm² at 3.12 Å", "structure": {"cell_A": [[3.654, 0.0, 0.0], [-1.827, 3.165, 0.0], [0.0, 0.0, 38.4]], "symbols": "H Dy H H Dy H H Dy H H Dy H Si Ni Si Si Ni Si Si Ni Si Si Ni Si", "substrate_atoms": 12, "positions_from_the_learned_potential_A": [[-0.01, 2.11, 7.51], [1.82, 3.16, 8.44], [1.82, 1.05, 9.12], [1.82, 3.16, 10.63], [1.82, 1.05, 11.41], [-0.01, 2.11, 12.15], [1.83, 1.06, 13.67], [0.0, 2.11, 14.4], [-0.0, 0.0, 15.18], [0.0, 2.11, 16.58], [0.0, 0.0, 17.54], [1.83, 1.06, 17.69], [1.83, 1.06, 30.89], [0.0, 0.0, 30.07], [0.0, 2.11, 29.28], [-1.82, 3.16, 27.77], [0.0, 2.11, 26.9], [1.83, 1.05, 26.07], [0.0, 2.11, 24.57], [1.83, 1.06, 23.76], [0.0, 0.0, 22.91], [1.83, 1.06, 21.36], [0.0, 0.01, 20.65], [0.0, 2.11, 19.75]], "relaxed_positions_A": [[-0.01, 2.11, 7.51], [1.82, 3.16, 8.44], [1.82, 1.05, 9.12], [1.82, 3.16, 10.63], [1.82, 1.05, 11.41], [-0.01, 2.11, 12.15], [1.83, 1.05, 13.65], [-0.0, 2.11, 14.36], [0.0, -0.0, 15.16], [0.0, 2.11, 16.57], [0.01, -0.0, 17.52], [1.83, 1.05, 17.74], [1.82, 1.07, 30.9], [-0.01, 0.01, 30.08], [-0.01, 2.12, 29.29], [-1.84, 3.17, 27.78], [-0.01, 2.12, 26.91], [1.82, 1.06, 26.08], [-0.0, 2.11, 24.58], [1.83, 1.06, 23.77], [-0.0, 0.01, 22.89], [1.83, 1.06, 21.37], [0.0, 0.0, 20.63], [0.0, 2.11, 19.72]], "largest_force_eV_per_A": 0.018}, "run_times": ["structure search with the learned potential PET-MAD and D3 (24 atoms): 54 s on 16 vCPUs (Intel Xeon).", "r²SCAN+rVV10 relaxation of a slab in our DFT code, 3 runs (12 to 24 atoms): 32 to 48 s each on 16 vCPUs (AMD EPYC, Intel Xeon).", "r²SCAN+rVV10 single point of a slab in our DFT code, 3 runs (12 to 24 atoms): 7 to 19 s each on 16 vCPUs (AMD EPYC)."]}